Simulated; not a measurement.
{"formula": "Zn2WO4", "space_group": "C2/c", "property": "point defect", "of": {"defect": "interstitial H"}, "method": {"name": "HSE06 supercell at one k-point, with the atoms held where r²SCAN left them after a search in PBEsol, and corrected for its size", "program": "VASP 6.6.1, with our DFT code for the band gap and the permittivities, and pydefect 0.10.1 for the correction", "known_error": "Hydrogen's levels were 0.09 eV from measured ones on average in eight semiconductors."}, "notes": ["Charges from +1 to −1 were calculated, in a supercell of 70 atoms whose images lie 10.2 Å apart. There, at one mean-value k-point, away from Γ, VASP relaxed 13 defect structures with PBEsol, and then, with r²SCAN, the best at each charge that the defect held. A relaxation stops, often at its first step in the second functional, once it is predicted to gain under 4 meV more in the first or 8 meV in the second, and that gain is counted. One that runs out of steps may have up to 50 meV left. The size correction (after Kumagai and Oba) uses a static permittivity of 13 to 31 by axis.", "Only its likeliest places were calculated, so a lower one may have been missed. Only the nearest neighbours are listed, so longer bonds may be left out.", "The remaining notes are on the crystal's structure and ground state.", "The gap in r²SCAN is typically 20 to 30% too narrow, by our tests."], "caution": "Some of these results are doubtful; see the notes after them.", "values": {"host_band_gap_eV": 1.87, "stable_charges": [1, 0, -1], "transition_levels": [{"charges": "+1/0", "above_valence_band_eV": 1.4, "below_conduction_band_eV": 0.47}, {"charges": "0/-1", "above_valence_band_eV": 1.4, "below_conduction_band_eV": 0.46}]}, "structure": {"cell": {"a": 7.924, "b": 10.906, "c": 4.787, "beta": 115.23}, "sites": [["Zn", "8f", 0.1433, 0.1192, 0.4662], ["W", "4e", 0, 0.6029, 0.25], ["O", "8f", 0.1522, 0.4502, 0.1577], ["O", "8f", 0.1512, 0.2948, 0.676]], "relaxed_in": "r²SCAN", "starting_structure": "a calculated one from the Open Quantum Materials Database"}, "ground_state": {"method": "r²SCAN", "program": "our DFT code", "energy_above_hull_meV_per_atom": 92, "magnetic_order": "none"}, "notes_on_the_results": {"notes": ["VASP then ran HSE06 on four of the defect's structures and on the perfect cell, with the atoms held. Those are the states that were stable in r²SCAN or might become so, and the hybrid hasn't tested any other charge. The valence-band top is the perfect cell's highest level, moved by r²SCAN's step from its k-point to the true top, and the gap of 1.9 eV is HSE06's by our DFT code. These values leave out spin–orbit coupling, which narrows the ground state's gap by 0.05 eV.", "As the Fermi level rises through the gap, the defect's charge goes from +1 to 0, then −1. (+1/0) lies 1.40 eV above the valence-band top and 0.47 eV below the conduction-band bottom. (0/−1) lies 1.40 eV above the valence-band top and 0.46 eV below the conduction-band bottom.", "Counting from the valence-band top, the study from r²SCAN's energies, in the same gap, has (+1/−1) at 1.27 eV.", "At a charge of +1, it has 2 Zn at 1.62 Å. At a charge of 0, with one unpaired electron and 82% of the atoms' spin on one W, it has 2 Zn at 1.62 Å. At a charge of −1, it has 2 Zn at 1.65 Å.", "At a charge of 0, HSE06 leaves a force of 0.8 eV/Å, net of any in the perfect cell, on an atom, so that state might gain up to some tenths of an eV by relaxing.", "The charge 0 is stable by only 0.01 eV, which is within this method's error, so it may not be stable at all."]}, "run_times": {"this_property": ["Our DFT code, r²SCAN single point (14 atoms, 60 k-points): 7 s on 4 vCPUs (AMD EPYC).", "Our DFT code, HSE06 single point with band energies (14 atoms, 90 k-points, bands at 4 k-points): 2.4 min on 16 vCPUs (AMD EPYC).", "Our DFT code, r²SCAN single point with band energies (14 atoms, 96 k-points, bands at 4 k-points): 11 s on 4 vCPUs (AMD EPYC).", "Our DFT code, r²SCAN DFPT Γ-point phonons, permittivity and Born charges with their ground state (14 atoms, 144 k-points, further k-points of its own for the field's response): 2.7 min on 16 vCPUs (AMD EPYC).", "pydefect, finite-size charge corrections, 23 runs: 2 to 3 s each on 4 vCPUs (AMD EPYC), summing to 51 s.", "Its runs, timed or not, include those on the perfect crystal, and the semilocal search for the defect's structures."]}}